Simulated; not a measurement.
{"formula": "CaYPd2P2", "space_group": "P-3m1", "property": "optical response and colour of a metal", "method": {"name": "r²SCAN", "program": "dft", "known_error": "In our tests on 21 metals, its reflectance near 633 nm missed the measured one by 4 percentage points in the median, but by 19 to 28 in copper, TiN and AuAl₂, and in an earlier test by 38 in VN."}, "notes": ["The spectrum is that of independent particles, without local fields or spin–orbit coupling. The free electrons' damping isn't calculated, but taken as 0.1 eV. The transitions between bands are smeared by 0.1 eV, and their lifetimes, which would smooth peaks and dips, are left out.", "A reflectance is a flat surface's at normal incidence, and the colour is that of its mirror reflection in daylight. They and ε are means over polarisations. The film is free-standing and has that mean ε, and the sunlight is AM1.5G. The sphere is far smaller than the wavelength, and a value for a range is a mean over photon energy.", "The lowest plasmon is taken as the first energy at which ε₁ rises through zero with an ε₂ under 2, or under 5 if that zero is sharp. The strongest peak of energy loss can lie far higher. Over 8 eV ε₁ often grazes zero, so the plasmon can be many eV wide, and another zero could have counted. Its energy hasn't been tested against measurement."], "values": {"unscreened_plasma_energy_of_free_electrons_eV": 4.04, "least_unscreened_plasma_energy_over_polarisations_eV": 0.65, "polarisation_of_plasmon_and_onset": "across c", "lowest_plasmon_eV": 16.35, "interband_onset_eV": null, "reflectance_percent": {"450 nm": 38, "550 nm": 46, "633 nm": 49, "650 nm": 48}, "permittivity_at_633_nm": {"ε1": 0.82, "ε2": 16}, "interband_ε2": {"0.5 eV": 15, "0.75 eV": 15, "1 eV": 7.0, "1.25 eV": 9.1, "1.5 eV": 14, "2 eV": 15, "3 eV": 6.5, "5 eV": 6.9}, "colour_CIELAB": {"L*": 73, "a*": 2, "b*": 10, "C*": 10}, "sunlight_absorbed_by_an_opaque_piece_percent": 51, "daylight_through_a_10_nm_film_percent": 38, "width_of_hyperbolic_range_eV": 0.89, "absorption_of_a_small_sphere_in_water_um2_per_um3": {"400 to 700 nm": 22, "700 to 1350 nm": 7.9}, "mean_interband_ε2_from_800_to_2500_nm": 12}, "structure": {"cell": {"a": 4.111, "c": 7.912}, "sites": [["Ca", "1a", 0, 0, 0], ["Y", "1b", 0, 0, 0.5], ["Pd", "2d", "1/3", "2/3", 0.2547], ["P", "2d", "1/3", "2/3", 0.7379]], "relaxed_in": "r²SCAN", "starting_structure": "a guess, made by putting other elements into a structure that a learned potential had relaxed, and scaling its cell"}, "ground_state": {"method": "r²SCAN", "program": "dft", "energy_above_hull_meV_per_atom": 0, "magnetic_order": "none"}, "notes_on_the_results": {"notes": ["The free electrons' plasma energy is 4.04 eV (4.9 across c and 0.7 along c). The plasmon is given for light polarised across c, where the crystal conducts best. That polarisation's ε₁ first rises through zero at 1.35 eV, but with an ε₂ of 8.4 that is too damped to count as a plasmon. The lowest zero that is sharp, or has little loss, is the plasmon at 16.35 eV.", "Up to 8 eV, the mean ε₂ of the transitions between bands has local peaks of 22 at 0.6 eV, 16 at 1.8 eV and 8.5 at 4.3 eV. For light polarised across c, the ε₂ of the transitions between bands is already over 1 at 0.3 eV, the lowest energy that is looked at, so no onset is given. A clear window, in which it stays under 1 just above the plasmon, is looked for only where the plasmon lies under 5 eV.", "At 633 nm, by axis, ε is −1.6 + 17i across c and 5.6 + 13i along c. Depending on the polarisation, it reflects 53% across c and 41% along c, a contrast of 12 points.", "Between 0.5 and 5 eV, a small sphere of it in water absorbs with its most prominent peak at 3.08 eV, where its cross-section for each volume is 34 μm² per μm³ and ε is −0.34 + 6.1i for the polarisation that absorbs most. By 5 eV that cross-section has risen further, to 61. The sphere's plasmon needs ε₁ near −3.5 and a small ε₂.", "From 0.3 eV, the lowest energy that is looked at, to 1.19 eV the crystal is hyperbolic: ε₁ is negative for one polarisation and positive for another, and in both larger in size than ε₂. The loss matters least at 0.45 eV, where ε is −87 + 41i across c and 11 + 5.3i along c. Its upper end is set by the negative ε₁, and just beyond it ε is −7.0 + 7.1i across c."]}, "run_times": {"this_property": ["r²SCAN single point with independent-particle optics (6 atoms, 576 k-points, 89 bands, k·p interpolation between the k-points): 44 s on 4 vCPUs (AMD EPYC)."]}}